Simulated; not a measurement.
{"formula": "Nb2Cr4Ge3C3", "space_group": "C2/c", "property": "orbital make-up of the electronic states", "method": {"name": "r²SCAN, with Löwdin's projections of the states", "program": "our DFT code", "known_error": "In our tests on 61 crystals, our DFT code and VASP agreed within 0.05 eV on a centre and 1 point on a share nine times in ten, but another choice of orbitals often changes a share by 10 to 60% of itself, and typically moves a centre by 0.1 eV, or by 0.3 for an early metal's d and 0.7 for a metal's p."}, "notes": ["Our DFT code projects the states on free atoms' orbitals, made orthogonal by Löwdin's method, and our own script averages over energy, so counts and shares are approximate.", "A shell's centre is the mean energy of the middle 80% of its filled states, over all its element's atoms, and its marks are the means around their 10% and 90% points. Its count includes its share of the bonds, so a formally empty shell has one too.", "Energies are from the Fermi level, and states are counted down to −17 eV. A shell may have gaps between its marks, so its centre is a mean and needn't be a level. Weight in a distant band can pull a mark far out, and the centre too.", "Densities of states are of both spins, and are converged to about 5%, except beside narrow peaks and in dips. Those at the Fermi level are averaged over about 0.1 eV, so beside a steep edge they take in its tail.", "The rest of the states lies in shells that aren't named, such as most elements' outer s, or in no orbital, as between the atoms. Most metals' empty p shells aren't projected on, so their neighbours' counts and shares take in part of that weight.", "The remaining notes are on the crystal's structure and ground state.", "r²SCAN puts the magnetic metals Cr, Fe and Co too low in energy beside many of their compounds, so one that has been made can seem unstable, most of all where that element is among its competing phases.", "r²SCAN can give a metal moments that are too large, or that the real one lacks, and can choose the wrong order."], "caution": "The crystal's structure or ground state is in some doubt; see the notes after the results.", "structure": {"cell": {"a": 9.228, "b": 5.326, "c": 12.498, "beta": 104.25}, "sites": [["Nb", "8f", 0.0498, 0.0834, 0.8988], ["Cr", "8f", 0.1115, 0.416, 0.0852], ["Cr", "8f", 0.2219, 0.4167, 0.4149], ["Ge", "4e", 0, 0.5404, 0.25], ["Ge", "8f", 0.1882, 0.105, 0.25], ["C", "4c", 0.25, 0.25, 0], ["C", "8f", 0.0849, 0.2544, 0.5001]], "relaxed_in": "r²SCAN", "starting_structure": "a calculated one from the Open Quantum Materials Database"}, "values": {"filled_shells": {"Nb 4d": {"electrons_per_atom": 4.1, "centre_eV": -3.75, "lower_mark_eV": null, "upper_mark_eV": -0.7}, "Cr 3d": {"electrons_per_atom": 5.1, "centre_eV": -2.74, "lower_mark_eV": -6.4, "upper_mark_eV": -0.6}, "Ge 4s": {"electrons_per_atom": 1.4, "centre_eV": -9.23, "lower_mark_eV": -11.7, "upper_mark_eV": -4.7}, "Ge 4p": {"electrons_per_atom": 2.8, "centre_eV": -3.89, "lower_mark_eV": null, "upper_mark_eV": -1.4}, "C 2p": {"electrons_per_atom": 3.2, "centre_eV": -4.77, "lower_mark_eV": -6.3, "upper_mark_eV": -2.7}}, "states_at_the_fermi_level_per_eV_per_atom": 0.51, "mean_states_per_eV_per_atom_in_ranges_from_the_fermi_level": {"−1.5 to 0 eV": 0.52, "−0.3 to 0 eV": 0.45, "0 to 0.3 eV": 0.58, "0 to 1.5 eV": 0.65}, "shares_at_the_fermi_level_percent": {"Cr 3d": 61, "Nb 4d": 24, "Ge 4p": 7, "C 2p": 4, "Ge 4s": 1, "the rest": 3}, "states_at_the_fermi_level_per_eV_per_atom_of_its_element": {"Nb 4d": 0.74, "Cr 3d": 0.93, "Ge 4s": 0.023, "Ge 4p": 0.14, "C 2p": 0.082}}, "ground_state": {"method": "r²SCAN", "program": "our DFT code", "energy_above_hull_meV_per_atom": 26, "magnetic_order": "antiferromagnetic"}, "notes_on_the_results": {"notes": ["Part of Nb 4d lies far down, among the s bands, which pull its lower mark down to −9.1 eV, so that isn't given as a value.", "Part of Ge 4p lies far down, among the s bands, which pull its lower mark down to −8.4 eV, so that isn't given as a value.", "Within 1.5 eV of the Fermi level the density of states, per eV and atom and averaged over about 0.1 eV, is highest (0.76) at +1.00 eV. Within 1.5 eV of the Fermi level it is lowest (0.37) at −0.80 eV.", "The remaining notes are on the crystal's structure and ground state.", "In its magnetic order, a distortion shifts atoms by up to 0.02 Å, which is averaged out in the structure that is given."]}, "run_times": {"this_property": ["Our DFT code, r²SCAN single point with density of states (24 atoms, 192 k-points, 1,260-point k-mesh for the density of states, spin-polarised): 25 min on 16 vCPUs (Intel Xeon)."]}}